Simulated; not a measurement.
{"formula": "LiLaSe2", "space_group": "R-3m", "property": "electric field gradients and quadrupole couplings", "method": {"name": "r²SCAN+rVV10", "program": "dft", "known_error": "In our tests on 74 crystals, 83 quadrupole couplings of various elements lay typically 10% from the measured ones, and within 25% four times in five, though small ones can be far off."}, "notes": ["The gradients are for atoms at rest. Vzz is the tensor's principal value of largest size. A coupling is the size of eQVzz/h, for the isotope's tabulated quadrupole moment Q (Stone, IAEA, INDC(NDS)-0833, 2021).", "The remaining notes are on the crystal's structure and ground state.", "The gap in r²SCAN+rVV10 is typically 20 to 30% too narrow, by our tests."], "caution": "The crystal's structure or ground state is in some doubt; see the notes after the results.", "structure": {"cell": {"a": 4.285, "c": 19.367}, "sites": [["Li", "3a", 0, 0, 0], ["La", "3b", 0, 0, 0.5], ["Se", "6c", 0, 0, 0.2539]], "relaxed_in": "r²SCAN+rVV10", "starting_structure": "a calculated one, made by putting other elements into a structure from the Materials Project or the Crystallography Open Database and relaxing it with the learned potential PET-OMat"}, "values": {"sites": {"Li": {"Vzz_1e21_V_per_m2": 0.028, "asymmetry": 0.0, "isotope": "7Li", "quadrupole_coupling_size_MHz": 0.027, "highest_NQR_line_MHz": 0.014}, "La": {"Vzz_1e21_V_per_m2": 2.83, "asymmetry": 0.0, "Vzz_axis": "along c", "isotope": "139La", "quadrupole_coupling_size_MHz": 14.1, "highest_NQR_line_MHz": 3.02}, "Se": {"Vzz_1e21_V_per_m2": -0.82, "asymmetry": 0.0}}}, "ground_state": {"method": "r²SCAN+rVV10", "program": "dft", "energy_above_hull_meV_per_atom": 42, "magnetic_order": "none"}, "notes_on_the_results": {"notes": ["The remaining notes are on the crystal's structure and ground state.", "Learned potentials relaxed some other structures of this formula and put them higher, and DFT didn't calculate them, so one may still be lower."]}, "run_times": {"this_property": ["r²SCAN+rVV10 single point with electric field gradients (4 atoms, 392 k-points): 9 s on 4 vCPUs (Intel Xeon)."]}}